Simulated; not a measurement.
{"formula": "Y6OsCl10", "space_group": "P-1", "property": "electric field gradients and quadrupole couplings", "method": {"name": "r²SCAN+rVV10", "program": "dft", "known_error": "In our tests on 74 crystals, none a known magnet or with a U, 83 quadrupole couplings lay typically 10% from the measured ones, but small ones can be far off, and in four salts with nearly degenerate d orbitals Fe's Mössbauer splittings were mostly 1.6 to 3 times too large."}, "notes": ["The gradients are for atoms at rest. Vzz is the tensor's principal value of largest size. A coupling is the size of eQVzz/h, for the isotope's tabulated quadrupole moment Q (Stone, IAEA, INDC(NDS)-0833, 2021). A site's number counts its element's sites in the structure's order. The gradients are calculated with harder PAW data than usual, which can change the gradients at elements other than Os by about a tenth.", "Spin–orbit coupling is left out, which can move the gradients at and beside Os. In our tests it moved some heavy elements' by next to nothing, and Bi's in Bi₂Se₃ by over half.", "The gradients are those of the magnetic state, whose order, uneven filling of the orbitals or slight distortion can give a site a gradient or an asymmetry that the structure's symmetry forbids. Where it makes a site's atoms differ, the largest is given. An NQR line leaves out the hyperfine field of that order, which would split it.", "The remaining notes are on the crystal's structure and ground state.", "r²SCAN+rVV10 can choose the wrong magnetic order, or give one to a crystal that really has none."], "caution": "Some of these results are doubtful; see the notes after them.", "values": {"sites": {"Y1": {"Vzz_1e21_V_per_m2": -6.31, "asymmetry": 0.2}, "Y2": {"Vzz_1e21_V_per_m2": -6.38, "asymmetry": 0.79}, "Y3": {"Vzz_1e21_V_per_m2": -8.23, "asymmetry": 0.46}, "Cl1": {"Vzz_1e21_V_per_m2": -5.07, "asymmetry": 0.8, "isotope": "35Cl", "quadrupole_coupling_size_MHz": 10.0, "highest_NQR_line_MHz": 5.51}, "Cl2": {"Vzz_1e21_V_per_m2": -1.83, "asymmetry": 0.37, "isotope": "35Cl", "quadrupole_coupling_size_MHz": 3.62, "highest_NQR_line_MHz": 1.85}, "Cl3": {"Vzz_1e21_V_per_m2": -4.92, "asymmetry": 0.78, "isotope": "35Cl", "quadrupole_coupling_size_MHz": 9.72, "highest_NQR_line_MHz": 5.33}, "Cl4": {"Vzz_1e21_V_per_m2": -2.79, "asymmetry": 0.62, "isotope": "35Cl", "quadrupole_coupling_size_MHz": 5.51, "highest_NQR_line_MHz": 2.93}, "Cl5": {"Vzz_1e21_V_per_m2": -2.39, "asymmetry": 0.98, "isotope": "35Cl", "quadrupole_coupling_size_MHz": 4.71, "highest_NQR_line_MHz": 2.71}}}, "structure": {"cell": {"a": 7.041, "b": 8.76, "c": 8.717, "alpha": 110.33, "beta": 96.9, "gamma": 107.64}, "sites": [["Y", "2i", 0.0189, 0.6825, 0.8909], ["Y", "2i", 0.1338, 0.0503, 0.7487], ["Y", "2i", 0.3857, 0.1524, 0.2007], ["Os", "1a", 0, 0, 0], ["Cl", "2i", 0.0971, 0.3733, 0.8344], ["Cl", "2i", 0.1917, 0.7318, 0.6345], ["Cl", "2i", 0.2577, 0.0814, 0.4612], ["Cl", "2i", 0.375, 0.4726, 0.2872], ["Cl", "2i", 0.4477, 0.8223, 0.0773]], "relaxed_in": "r²SCAN+rVV10", "starting_structure": "a guess, made by putting other elements into another crystal's structure, and relaxing or resizing it with learned potentials"}, "ground_state": {"method": "r²SCAN+rVV10", "program": "dft", "energy_above_hull_meV_per_atom": 36, "magnetic_order": "ferromagnetic", "kind_of_order_is_decided_in_this_method": false}, "notes_on_the_results": {"notes": ["By Löwdin's projections, Os's d orbitals hold 7.16 electrons, and dxy + dx²−y² − (dxz + dyz)/2 − dz² is +0.02, with z along the axis of Vzz. These counts move charge from anions to cations, so they compare only between sites with like neighbours, and to about 0.03 electron. A positive imbalance makes Vzz more positive, but uneven p orbitals, which aren't counted, often outweigh it.", "Where the asymmetry is near 1, Vzz's sign and axis say little.", "The remaining notes are on the crystal's structure and ground state.", "The magnetic order is undecided, since a rougher run with opposed spins, which are slight within the atomic spheres, ended near or below parallel spins and wasn't followed up.", "In r²SCAN+rVV10, a gap as narrow as this crystal's is often half the real one, or less."]}, "run_times": {"this_property": ["r²SCAN+rVV10 single point with electric field gradients (17 atoms, 96 k-points, spin-polarised, 800 eV cutoff): 4.4 min on 16 vCPUs (Intel Xeon).", "r²SCAN+rVV10 single point (17 atoms, 96 k-points, spin-polarised): 2.2 min on 16 vCPUs (Intel Xeon).", "Together these used 1.8 vCPU-hours."]}}